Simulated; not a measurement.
{"formula": "C12H7N3OS", "space_group": "Cc", "property": "effective masses", "method": {"name": "r²SCAN+rVV10 without spin–orbit coupling or phonons, as the bare bands' conductivity masses, averaged over each edge's carriers at 300 K", "program": "The DFT code and BoltzTraP2 26.3.1"}, "notes": ["A carrier's mass is the harmonic mean over directions.", "The distance to the next band is the least at one k-point, among the states within 0.1 eV of the edge.", "A density-of-states mass gives the effective density of states at 300 K, and can lie under the conductivity mass where a band isn't parabolic.", "Values are capped at 50 mₑ. A heavier mass is only rough, and the interpolation's noise can make it far too light.", "Coordinates of k are in the reciprocal axes of the conventional cell.", "The remaining notes are on the crystal's structure and ground state.", "In a crystal of molecules, the gap in r²SCAN+rVV10 was typically 35 to 45% narrower than by G₀W₀ in our tests."], "structure": {"cell": {"a": 16.902, "b": 9.311, "c": 6.882, "beta": 103.66}, "sites": [["C", "4a", 0, 0.0442, 0], ["C", "4a", 0.0066, 0.2859, 0.1302], ["C", "4a", 0.0809, 0.0523, 0.9901], ["C", "4a", 0.0875, 0.2957, 0.1207], ["C", "4a", 0.0993, 0.3134, 0.6675], ["C", "4a", 0.1231, 0.1788, 0.0498], ["C", "4a", 0.1851, 0.3024, 0.714], ["C", "4a", 0.2242, 0.3615, 0.5722], ["C", "4a", 0.2337, 0.2437, 0.8868], ["C", "4a", 0.2669, 0.1291, 0.1978], ["C", "4a", 0.3496, 0.1413, 0.1554], ["C", "4a", 0.463, 0.3396, 0.5697], ["H", "4a", 0.1113, 0.0364, 0.4358], ["H", "4a", 0.1228, 0.3919, 0.1669], ["H", "4a", 0.3731, 0.0335, 0.1419], ["H", "4a", 0.3915, 0.1983, 0.2751], ["H", "4a", 0.3998, 0.3482, 0.5767], ["H", "4a", 0.4661, 0.4464, 0.9555], ["H", "4a", 0.4785, 0.1237, 0.687], ["O", "4a", 0.252, 0.0753, 0.3449], ["N", "4a", 0.0293, 0.3281, 0.6146], ["N", "4a", 0.2071, 0.1874, 0.0424], ["N", "4a", 0.2565, 0.41, 0.4562], ["S", "4a", 0.3385, 0.2364, 0.9227]], "relaxed_in": "r²SCAN+rVV10", "starting_structure": "a measured one from the Crystallography Open Database"}, "values": {"electron_mass_mₑ": 4.2, "electron_masses_by_direction_mₑ": {"along c": 1.6, "along b": 16, "normal to the bc plane": "over 50"}, "electron_density_of_states_mass_mₑ": 6.5, "effective_density_of_conduction_states_at_300_K_per_cm3": 4.2e+20, "conduction_bottom_at": "Γ", "distance_to_the_next_conduction_band_eV": 0.02, "hole_mass_mₑ": 7.2, "hole_masses_by_direction_mₑ": {"at 5° from c": 4.4, "along b": 7.1, "at 5° from the normal to the bc plane": 20}, "hole_density_of_states_mass_mₑ": 5.0, "effective_density_of_valence_states_at_300_K_per_cm3": 2.8e+20, "valence_top_at": "zone-boundary point k = (1, 0, 0)", "distance_to_the_next_valence_band_eV": 0.07}, "ground_state": {"method": "r²SCAN+rVV10", "program": "dft", "energy_above_hull_meV_per_atom": 303, "magnetic_order": "none"}, "notes_on_the_results": {"notes": ["Electrons, whose edge lies at Γ: 1.55 mₑ along c, 16.5 along b and 58 normal to the bc plane, with a harmonic mean of 4.16. Their density-of-states mass, with all bands and valleys, is 6.49 mₑ. At the edge's own wavevector, the next band lies 0.17 eV higher. Among the states within 0.1 eV of the edge, that vertical distance falls to about 0.02 eV."], "on_the_method": {"known_error": "We have no test on crystals of molecules or on bands as narrow as its electrons' and holes', whose masses depend strongly on the functional, and whose real carriers often hop as small polarons."}}, "run_times": {"this_property": ["r²SCAN+rVV10 single point with band energies, 6 runs (48 atoms, 24 k-points): from 13 s (bands at 1 k-point) to 89 s (bands at 320 k-points) on 16 vCPUs (AMD EPYC), summing to 5.1 min.", "BoltzTraP2, band interpolation and Boltzmann transport (48 atoms, 5 bands, 305 irreducible k-points): 5 s on 4 vCPUs (AMD EPYC).", "Together these used 82 vCPU-minutes."]}}